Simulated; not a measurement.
{"material": "amorphous Zr₆₅N₃₅", "family": "amorphous metals", "design": {"base": "Zr", "second": "N", "second_percent": 35, "third": null, "third_percent": 0, "fourth": null, "fourth_percent": 0}, "nominal_atomic_percent": {"N": 35.0, "Zr": 65.0}, "method": "One cell of this glass, which learned potentials quenched from the melt and DFT then relaxed. One cell's values scatter about the glass's. Where there is nitrogen, springs keep its atoms from pairing while a cell is hot, so a real melt might lose that nitrogen as gas. So fast a quench leaves more disorder than a real glass has, and the composition may really crystallise or unmix. VASP then calculated the cells in r²SCAN at one k-point, without spin. A cell counts as relaxed if no force is over 0.15 eV/Å. For the moduli, our DFT code relaxed the atoms of this cell further, to a tolerance of 0.01 eV/Å, in r²SCAN at one k-point, at VASP's volume and with spin treated as in VASP. No atom moved by more than 0.01 Å. Our DFT code then relaxed the atoms again under each of six strains, at ±1%. A cell gives no moduli if an atom then moves by over 0.15 Å. One k-point is coarse for a metal, so a finer mesh could move the moduli either way. The moduli are Voigt's averages, an upper bound. Neighbours are counted within the mean of their solid-angle shells (but within 0.4 Å of the sum of their covalent radii for a pair with N), and their means are over the atoms. The mean bond length averages each kind of bond's median. The formation energy is from the elements' crystals and molecules, whose runs had their own cutoff and k-meshes, with no correction.", "check_against_measurements": {"summary": "Against measurements on amorphous metals, this method's mean error, and its root-mean-square error in a change, were: density 3% high and 9% (31 cases); Young's modulus 9% low and 17% (58 cases, and 2 with no value). Over amorphous materials of all sorts, they were 1% high and 2% for 50 bond lengths, and 1% high and 13% for 53 coordination numbers. No formation energy or thermal conductivity was compared. Magnetisations were compared almost only for alloys rich in Fe, Co and Ni. The spins start parallel, so a dilute alloy can keep a moment here and really be no ferromagnet, as Co₄₅Y₅₅ did, with 0.12 T. Moduli for which DFT relaxed the atoms under strain, as here, weren't compared with measurements. In those that were, a learned potential proposed how the atoms shift, which relaxes them less fully, and so gives stiffer values. So this record's method is probably further below measured moduli, on average, than that comparison shows.", "properties": {"density": {"bar": "missed, with an error in a change of 9%, against a bar of 5.5% and 80% for predicting no change", "least_change_taken_as_resolved": "10%"}, "Young's modulus": {"bar": "unchecked", "least_change_taken_as_resolved": "22%"}}}, "atoms_in_the_cell": {"N": 34, "Zr": 64}, "density_g_per_cm3": 6.483, "youngs_modulus_gpa": 140.111, "mean_coordination": 10.306, "mean_bond_length_angstrom": 2.852, "formation_energy_ev_per_atom": -1.114, "bulk_modulus_gpa": 129.666, "shear_modulus_gpa": 53.076, "failures": [], "structure_from_the_learned_potential": {"cubic_cell_side_angstrom": 11.753, "positions_angstrom": {"N": [[0.256, 0.465, 11.678], [9.755, 2.59, 5.633], [1.007, 9.645, 5.563], [6.134, 3.452, 8.264], [2.292, 1.934, 9.803], [3.082, 7.302, 11.047], [7.741, 1.253, 7.509], [11.047, 10.91, 8.861], [0.377, 1.477, 7.868], [9.56, 0.078, 3.438], [0.511, 10.463, 2.514], [1.948, 5.068, 8.993], [6.748, 2.882, 2.507], [3.58, 9.43, 1.668], [10.273, 7.426, 6.741], [0.623, 0.907, 4.58], [7.943, 5.115, 6.067], [6.064, 6.615, 8.216], [3.252, 3.993, 11.746], [10.17, 4.737, 7.988], [8.578, 0.196, 9.845], [9.42, 5.296, 0.503], [9.779, 2.134, 1.389], [6.008, 7.898, 0.33], [6.697, 11.647, 3.731], [2.663, 10.471, 10.424], [4.071, 6.252, 2.302], [3.993, 3.028, 3.05], [3.717, 11.574, 3.999], [10.188, 4.31, 3.381], [6.772, 8.79, 4.835], [0.505, 7.271, 0.338], [0.908, 3.03, 2.221], [11.076, 8.261, 9.459]], "Zr": [[4.93, 2.529, 0.937], [3.766, 6.725, 8.965], [0.241, 2.395, 6.016], [8.469, 6.544, 7.782], [10.629, 11.447, 1.476], [2.309, 11.547, 5.665], [5.601, 1.711, 7.133], [1.831, 10.836, 0.76], [2.378, 7.498, 1.496], [8.388, 3.371, 7.34], [10.647, 2.141, 3.422], [6.518, 5.023, 9.647], [5.48, 10.553, 5.141], [2.238, 1.532, 3.166], [4.072, 0.556, 10.369], [5.425, 8.081, 2.49], [0.996, 0.099, 9.654], [3.823, 10.257, 8.406], [7.429, 6.722, 4.685], [9.957, 0.724, 8.075], [5.623, 4.782, 2.957], [7.066, 10.99, 8.249], [4.621, 5.923, 0.135], [11.05, 3.998, 1.058], [3.478, 6.574, 4.456], [10.402, 7.062, 11.126], [5.719, 4.936, 6.663], [11.444, 9.364, 7.535], [9.522, 4.437, 10.023], [7.216, 2.029, 9.714], [5.663, 8.058, 6.693], [11.255, 10.836, 4.423], [6.674, 8.157, 9.797], [3.358, 3.523, 5.126], [9.574, 9.922, 9.983], [11.632, 6.384, 8.325], [10.015, 1.485, 11.077], [2.74, 4.41, 2.043], [9.49, 6.18, 2.656], [8.127, 9.934, 3.501], [2.369, 9.64, 3.59], [0.613, 4.901, 3.82], [1.318, 8.597, 10.366], [10.23, 5.057, 5.755], [2.488, 8.422, 6.661], [0.482, 3.303, 9.077], [1.597, 5.565, 11.033], [8.605, 9.181, 6.288], [2.05, 5.161, 6.821], [7.01, 11.443, 11.336], [7.975, 3.574, 0.829], [7.882, 1.017, 2.242], [4.918, 11.125, 2.172], [8.023, 9.138, 0.838], [1.645, 2.267, 0.095], [5.443, 1.702, 3.997], [3.786, 3.64, 9.609], [11.617, 7.72, 5.022], [2.675, 1.687, 7.681], [8.267, 0.724, 5.357], [7.543, 6.385, 0.382], [11.376, 8.553, 1.865], [4.318, 9.143, 11.395], [8.088, 3.644, 4.253]]}}, "structure_relaxed_by_dft": {"cubic_cell_side_angstrom": 11.738, "positions_angstrom": {"N": [[0.231, 0.475, 11.658], [9.731, 2.641, 5.608], [0.991, 9.642, 5.548], [6.165, 3.371, 8.259], [2.302, 1.96, 9.749], [3.073, 7.301, 11.021], [7.83, 1.187, 7.545], [11.12, 10.884, 8.841], [0.396, 1.496, 7.867], [9.538, 0.076, 3.477], [0.512, 10.511, 2.483], [2.032, 5.072, 8.985], [6.734, 2.884, 2.553], [3.606, 9.397, 1.672], [10.186, 7.41, 6.837], [0.585, 0.966, 4.545], [7.874, 5.038, 6.049], [6.071, 6.558, 8.22], [3.291, 4.025, 11.704], [10.135, 4.689, 7.954], [8.631, 0.186, 9.871], [9.423, 5.288, 0.515], [9.773, 2.083, 1.417], [5.995, 7.936, 0.353], [6.683, 11.639, 3.743], [2.682, 10.454, 10.38], [4.042, 6.273, 2.28], [3.971, 3.005, 3.043], [3.713, 11.568, 3.971], [10.122, 4.306, 3.372], [6.704, 8.758, 4.793], [0.503, 7.182, 0.325], [0.851, 2.957, 2.208], [11.089, 8.264, 9.441]], "Zr": [[4.923, 2.528, 0.936], [3.76, 6.689, 8.951], [0.232, 2.394, 6.032], [8.36, 6.482, 7.732], [10.6, 11.473, 1.497], [2.289, 11.568, 5.635], [5.649, 1.53, 7.204], [1.802, 10.849, 0.731], [2.394, 7.514, 1.462], [8.372, 3.327, 7.33], [10.641, 2.173, 3.414], [6.513, 4.956, 9.651], [5.459, 10.54, 5.145], [2.235, 1.51, 3.12], [4.119, 0.536, 10.296], [5.421, 8.112, 2.492], [1.048, 0.14, 9.61], [3.873, 10.289, 8.335], [7.282, 6.659, 4.687], [10.01, 0.734, 8.133], [5.591, 4.788, 2.917], [7.185, 10.854, 8.297], [4.628, 5.905, 0.14], [11.068, 4.012, 1.035], [3.488, 6.533, 4.457], [10.393, 7.038, 11.096], [5.619, 4.828, 6.705], [11.365, 9.345, 7.519], [9.487, 4.418, 9.995], [7.242, 1.994, 9.718], [5.645, 8.022, 6.707], [11.251, 10.822, 4.397], [6.67, 8.065, 9.837], [3.29, 3.556, 5.05], [9.708, 9.972, 10.13], [11.494, 6.357, 8.294], [10.023, 1.519, 11.081], [2.692, 4.396, 2.035], [9.444, 6.233, 2.708], [8.106, 9.935, 3.499], [2.365, 9.657, 3.583], [0.592, 5.08, 3.797], [1.333, 8.626, 10.328], [10.193, 5.027, 5.693], [2.451, 8.457, 6.637], [0.502, 3.334, 9.096], [1.616, 5.536, 11.015], [8.594, 9.044, 6.19], [1.972, 5.259, 6.797], [7.002, 11.438, 11.35], [7.94, 3.608, 0.824], [7.859, 1.029, 2.266], [4.92, 11.14, 2.155], [8.059, 9.213, 0.856], [1.721, 2.304, 0.057], [5.436, 1.694, 4.05], [3.788, 3.608, 9.574], [11.468, 7.728, 5.028], [2.731, 1.707, 7.602], [8.294, 0.685, 5.401], [7.573, 6.443, 0.424], [11.386, 8.542, 1.802], [4.315, 9.161, 11.38], [8.047, 3.64, 4.256]]}}, "run_times": ["tight r²SCAN relaxation in our DFT code, 5 runs (97 to 102 atoms): 28 to 44 s each on 16 vCPUs (AMD EPYC).", "r²SCAN relaxations in our DFT code at a strain of each sign, 25 runs (97 to 102 atoms): 47 to 167 s each on 16 vCPUs (AMD EPYC, Intel Xeon)."]}